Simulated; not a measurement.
{"formula": "CrB2", "space_group": "P6_3/mmc", "property": "phonon spectrum", "method": {"name": "harmonic phonons by finite displacements in r²SCAN", "program": "The DFT code for the forces and phonopy 4.13 for the interpolation, with our own scripts for the force constants and sums", "known_error": "In our tests on crystals that r²SCAN makes magnetic metals, the highest optical frequency at Γ, without any longitudinal shift, was typically 4% from the measured one and at worst 19% (12 crystals), but it gave a stable ferromagnet (hcp Co) a large imaginary mode in two programs."}, "notes": ["The force constants are from frozen waves at 14 distinct wavevectors, on a superlattice that is at least 11 Å across.", "The k-mesh stands for a supercell 43 Å across, and not the 48 or more that we aim at in a metal, to keep within our limits on one calculation's memory and time.", "Its magnetic state has less symmetry than its space group, as has any distortion that comes with it, which can split modes, and where it makes two kinds of one named point, the softer is listed.", "The electrons are smeared by 0.15 eV, which weakens any anomaly that comes from the Fermi surface.", "The sums over the modes are given whether or not the crystal survives to each temperature, and leave out anharmonicity, thermal expansion, the electrons' part and the spins' part.", "The k-points can move a metal's low modes far: in our tests a denser mesh raised one by half in one metal, and made a large imaginary one real in another.", "The spectrum is that of this magnetic state, and weak moments that the real metal lacks could hide an instability.", "An instability that the Fermi surface causes between the calculated wavevectors could be missed, as could a weak one to a uniform strain.", "The Debye temperature is that of a Debye spectrum with the same mean frequency, and can lie far from the usual one, which rests on the sound waves.", "The dispersion's lines are in the reciprocal axes of the conventional cell, and run from Γ up to the wave that doubles the primitive cell. A point with * is interpolated, which is least sure for the lowest branches, and can make a real mode imaginary. The moments make some equivalent directions unlike. Each line is only one of those, and its indices don't say which.", "The remaining notes are on the crystal's structure and ground state.", "r²SCAN puts the magnetic metals Cr, Fe and Co too low in energy beside many of their compounds, so one that has been made can seem unstable, most of all where that element is among its competing phases."], "caution": "The crystal's structure or ground state is in some doubt; see the notes after the results.", "values": {"has_imaginary_modes": false, "highest_frequency_cm-1": 1094, "optical_frequencies_at_gamma_cm-1": [157, 158, 185, 188, 265, 271, 274, 285, 377, 377, 401, 402, 405, 490, 497, 526, 530, 530, 534, 542, 563, 643, 650, 697, 700, 700, 703, 714, 715, 1041, 1043, 1047, 1050], "frequencies_at_zone_boundary_cm-1": {"A": [88, 88, 88, 88, 147, 147, 240, 240, 242, 242, 368, 368, 390, 390, 390, 390, 498, 498, 529, 529, 532, 532, 556, 556, 650, 650, 698, 698, 701, 701, 715, 715, 1044, 1044, 1047, 1047], "M": [236, 247, 268, 283, 289, 295, 296, 297, 307, 356, 360, 402, 431, 434, 507, 507, 526, 530, 541, 542, 559, 573, 597, 597, 716, 721, 738, 741, 754, 756, 831, 831, 978, 980, 1052, 1053], "L": [242, 242, 273, 273, 291, 291, 301, 301, 322, 322, 389, 389, 433, 433, 508, 508, 528, 528, 542, 542, 567, 567, 597, 597, 719, 719, 740, 740, 755, 755, 831, 831, 979, 979, 1052, 1052]}, "dispersion_cm-1": {"(ζ, 0, 0)": {"ζ = 0": [0, 0, 0, 157, 158, 185, 188, 265, 271, 274, 285, 377, 377, 401, 402, 405, 490, 497, 526, 530, 530, 534, 542, 563, 643, 650, 697, 700, 700, 703, 714, 715, 1041, 1043, 1047, 1050], "ζ = 1/4": [202, 203, 237, 244, 252, 253, 271, 276, 294, 339, 341, 402, 409, 416, 474, 489, 502, 509, 535, 539, 543, 559, 600, 608, 660, 669, 708, 708, 720, 723, 738, 742, 1026, 1029, 1042, 1045], "ζ = 1/2": [240, 250, 270, 283, 290, 291, 295, 296, 307, 356, 361, 402, 431, 434, 507, 508, 528, 531, 540, 540, 559, 570, 597, 597, 716, 720, 737, 740, 756, 760, 832, 833, 990, 993, 1050, 1051]}, "(ζ, ζ, 0)": {"ζ = 0": [0, 0, 0, 157, 158, 185, 188, 265, 271, 274, 285, 377, 377, 401, 402, 405, 490, 497, 526, 530, 530, 534, 542, 563, 643, 650, 697, 700, 700, 703, 714, 715, 1041, 1043, 1047, 1050], "ζ = 1/3*": [274, 274, 294, 300, 301, 302, 306, 308, 333, 335, 387, 388, 487, 488, 510, 510, 518, 519, 567, 568, 569, 570, 612, 614, 723, 725, 729, 730, 765, 766, 870, 870, 875, 876, 1092, 1094], "ζ = 1/2": [240, 250, 270, 283, 290, 291, 295, 296, 307, 356, 361, 402, 431, 434, 507, 508, 528, 531, 540, 540, 559, 570, 597, 597, 716, 720, 737, 740, 756, 760, 832, 833, 990, 993, 1050, 1051]}, "(0, 0, ζ)": {"ζ = 0": [0, 0, 0, 157, 158, 185, 188, 265, 271, 274, 285, 377, 377, 401, 402, 405, 490, 497, 526, 530, 530, 534, 542, 563, 643, 650, 697, 700, 700, 703, 714, 715, 1041, 1043, 1047, 1050], "ζ = 1/4*": [44, 45, 75, 129, 130, 210, 212, 213, 262, 265, 328, 381, 381, 395, 398, 399, 493, 498, 527, 530, 530, 534, 547, 561, 646, 650, 697, 700, 701, 702, 714, 715, 1042, 1045, 1046, 1049], "ζ = 1/2": [88, 88, 88, 88, 147, 147, 240, 240, 242, 242, 368, 368, 390, 390, 390, 390, 498, 498, 529, 529, 532, 532, 556, 556, 650, 650, 698, 698, 701, 701, 715, 715, 1044, 1044, 1047, 1047]}}, "density_of_states": {"bin_width_cm-1": 100, "percent_of_modes": [0, 2, 19, 12, 8, 24, 4, 18, 2, 3, 8]}, "mean_frequency_cm-1": 548, "mean_frequency_by_element_cm-1": {"Cr": 313, "B": 666}, "debye_temperature_of_the_mean_frequency_K": 1052, "widest_gap_cm-1": 0, "zero_point_energy_meV_per_atom": 101.9, "vibrational_free_energy_meV_per_atom": {"50 K": 102, "100 K": 102, "200 K": 99, "298 K": 91, "600 K": 39, "1000 K": -80}, "vibrational_entropy_J_per_K_mol_atoms": {"50 K": 0.1, "100 K": 0.9, "200 K": 5.0, "298 K": 9.9, "600 K": 22.7, "1000 K": 34.2}, "isochoric_heat_capacity_J_per_K_mol_atoms": {"50 K": 0.3, "100 K": 2.8, "200 K": 9.6, "298 K": 14.7, "600 K": 21.3, "1000 K": 23.5}, "isochoric_specific_heat_at_298_K_J_per_g_K": 0.599, "mean_on_site_force_constant_N_per_m": {"Cr": 326, "B": 309}, "rms_displacement_along_one_axis_at_298_K_Å": {"Cr": 0.046, "B": 0.058}, "rms_displacement_along_one_axis_at_0_K_Å": {"Cr": 0.034, "B": 0.051}, "rms_displacement_by_axis_at_298_K_Å": {"Cr": {"c": 0.042, "perpendicular to c": 0.047}, "B": {"c": 0.062, "perpendicular to c": 0.056}}}, "measured": ["Measured on CrB2 (P6/mmm): Debye temperature 690 K (calorimetric, corrected for antiferromagnetic magnon contribution, low-temperature heat capacity).", "Measured on CrB2 (P6/mmm): Debye temperature 545 K (calorimetric, low-temperature specific heat).", "Measured on CrB2 (P6/mmm): Debye temperature 726 K.", "Measured on CrB2 (P6/mmm): heat capacity 52.5 J/(mol K), or 17.5 J/(K·mol of atoms).", "Measured on CrB2 (P6/mmm): heat capacity 12.24 cal/(mol K), or 17.07 J/(K·mol of atoms) (293 K).", "Measured on CrB2 (P6/mmm): heat capacity 12.24 cal/(mol K) (293 K).", "Measured on CrB2 (P6/mmm): standard entropy 38.95 J/(mol K) (298 K).", "Measured on CrB2 (P6/mmm): standard entropy 9.32 cal/(mol K) (298 K).", "Measured on CrB2 (P6/mmm): standard entropy 38.95 J/(mol K), or 12.98 J/(K·mol of atoms) (298 K)."], "structure": {"cell": {"a": 2.904, "c": 12.737}, "sites": [["Cr", "4f", "1/3", "2/3", 0.639], ["B", "2b", 0, 0, 0.25], ["B", "2c", "1/3", "2/3", 0.25], ["B", "4f", "1/3", "2/3", 0.025]], "relaxed_in": "r²SCAN", "starting_structure": "a guess, made by putting other elements into another crystal's structure, and relaxing or resizing it with learned potentials"}, "ground_state": {"method": "r²SCAN", "program": "dft", "energy_above_hull_meV_per_atom": 11, "magnetic_order": "antiferromagnetic", "kind_of_order_is_decided_in_this_method": false}, "notes_on_the_results": {"notes": ["The zone's boundary is listed only where a wave doubles the cell. The softest mode there has 72% of its kinetic energy on Cr and 28% on B, and moves the atoms mostly perpendicular to c.", "The spectrum has no gap wider than 6 cm⁻¹.", "The forces are those of its calculated antiferromagnetic order at 0 K.", "The remaining notes are on the crystal's structure and ground state.", "The crystal lies 11 meV per atom above another structure of this formula, a measured one (COD 1510641) in space group P6/mmm.", "The magnetic order is undecided, since the lowest states are too close to rank with confidence. DFT often gives a metal weak moments that the real one lacks, so this one's may not be real."]}, "run_times": {"this_property": ["r²SCAN single point, 114 runs (spin-polarised): from 38 s (24 atoms, 384 k-points) to 19 min (96 atoms, 96 k-points) on 16 vCPUs, summing to 11 h.", "phonopy, phonon spectrum and thermal properties from given force constants (12 atoms): 3 s on 4 vCPUs (AMD EPYC).", "phonopy, phonon density of states from given force constants (12 atoms): 2 s on 4 vCPUs (AMD EPYC).", "phonopy, phonon dispersion from given force constants (12 atoms): 2 s on 4 vCPUs (AMD EPYC).", "Together these used 177 vCPU-hours."]}}